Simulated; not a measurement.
{"formula": "Ce7O12", "space_group": "R-3", "property": "a calculation that gave no result", "of": {"calculation": "magnetocrystalline anisotropy", "settings": {"functional": "r2SCAN", "self-consistent": false}}, "method": {"name": "magnetocrystalline anisotropy, for the crystal as relaxed in r²SCAN+U (U = 1 eV on Ce)", "program": "dft"}, "notes": ["The remaining notes are on the crystal's structure and ground state.", "r²SCAN+U can choose the wrong magnetic order, or give one to a crystal that really has none."], "caution": "The crystal's structure or ground state is in some doubt; see the notes after the results.", "structure": {"cell": {"a": 10.349, "c": 9.632}, "sites": [["Ce", "3a", 0, 0, 0], ["Ce", "18f", 0.0461, 0.2549, 0.6525], ["O", "18f", 0.0347, 0.2205, 0.3978], ["O", "18f", 0.0375, 0.2101, 0.8929]], "relaxed_in": "r²SCAN+U (U = 1 eV on Ce)", "starting_structure": "a measured one from the Crystallography Open Database"}, "ground_state": {"method": "r²SCAN+U", "program": "dft", "energy_above_hull_meV_per_atom": 0, "magnetic_order": "ferromagnetic", "kind_of_order_is_decided_in_this_method": false}, "notes_on_the_results": {"notes": ["The anisotropy is not settled, since the spins' response to spin–orbit coupling could not be solved.", "The remaining notes are on the crystal's structure and ground state.", "The magnetic order is undecided, since the lowest states are too close to rank with confidence.", "The crystal comes out as a metal with its U, which suits insulators: a U favours moments, and an order of charges or orbitals that would open a gap can be missed."]}, "run_times": {"this_calculation": ["r²SCAN single point with force-theorem magnetic anisotropy, stopped by an error (19 atoms, 162 k-points, spin-polarised): 84 s on 16 vCPUs (AMD EPYC)."]}}